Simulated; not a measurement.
{"formula": "C16H12Ag2N8", "space_group": "P-1", "property": "band gap under pressure", "method": {"name": "r²SCAN+rVV10, from cells of slightly less and more volume with the shape and atoms relaxed, at 0 K", "program": "dft", "known_error": "In our tests of r²SCAN on nine mostly stiff crystals without moments, the gap's dE/d ln V was on average 1.0 eV from the measured one and its dE/dP 7 meV per GPa, though a soft crystal's error per GPa can be many times that."}, "notes": ["Its molecules, chains or layers are only weakly bound to one another, so the modulus, and any slope per GPa, is rough.", "The remaining notes are on the crystal's structure and ground state.", "The gap in r²SCAN+rVV10 is typically 20 to 30% too narrow, by our tests."], "structure": {"cell": {"a": 7.077, "b": 8.074, "c": 8.192, "alpha": 88.59, "beta": 71.57, "gamma": 72.58}, "sites": [["Ag", "2i", 0.0347, 0.3822, 0.2099], ["C", "2i", 0.1969, 0.8168, 0.4811], ["C", "2i", 0.2298, 0.9724, 0.0146], ["C", "2i", 0.2762, 0.6655, 0.0066], ["C", "2i", 0.3437, 0.805, 0.9361], ["C", "2i", 0.3556, 0.6498, 0.4893], ["C", "2i", 0.3613, 0.2597, 0.7294], ["C", "2i", 0.434, 0.3876, 0.6122], ["C", "2i", 0.4814, 0.2183, 0.2117], ["N", "2i", 0.1338, 0.1115, 0.0794], ["N", "2i", 0.2147, 0.5534, 0.0705], ["N", "2i", 0.2934, 0.5376, 0.6007], ["N", "2i", 0.335, 0.2348, 0.3336], ["H", "2i", 0.0402, 0.803, 0.5249], ["H", "2i", 0.1986, 0.92, 0.5646], ["H", "2i", 0.1909, 0.2992, 0.7783], ["H", "2i", 0.2287, 0.8607, 0.351], ["H", "2i", 0.4183, 0.2487, 0.8399], ["H", "2i", 0.4193, 0.1307, 0.661]], "relaxed_in": "r²SCAN+rVV10", "starting_structure": "a measured one from the Crystallography Open Database"}, "values": {"gap_slope_with_pressure_meV_per_GPa": -124, "gap_slope_with_log_volume_eV": 1.58, "least_direct_gap_slope_with_log_volume_eV": 1.58, "hydrostatic_bulk_modulus_GPa": 12.7}, "ground_state": {"method": "r²SCAN+rVV10", "program": "dft", "energy_above_hull_meV_per_atom": 315, "band_gap_eV": 2.71, "magnetic_order": "none"}, "notes_on_the_results": {"notes": ["With 2% less and more volume (steps of 0.02 in ln V), and the shape and atoms relaxed, the pressure changes by +0.27 and −0.23 GPa, which is a bulk modulus of 12.7 GPa. Each 1% of volume changes a by 0.23%, b by 0.16% and c by 0.82%, and the angles too.", "The r²SCAN+rVV10 gap changes by −33 meV when squeezed and by +30 meV when stretched, so dE/d ln V is 1.58 eV and dE/dP is −124.2 meV per GPa.", "The gap stays direct, so the least direct gap has nearly the same slope.", "The remaining notes are on the crystal's structure and ground state.", "Its volume ends 8% smaller and its cell's c ends 6% shorter than in the measured structure from which it began. The calculation leaves out thermal and zero-point expansion."]}, "run_times": {"this_property": ["r²SCAN+rVV10 relaxation in a fixed cell, 11 runs (38 atoms, 96 k-points): from 20 s (1 step) to 98 s (10 steps) on 16 vCPUs (AMD EPYC), summing to 9.6 min.", "r²SCAN+rVV10 single point with band energies, 3 runs (38 atoms, 24 k-points, bands at 48 k-points): 10 to 15 s each on 16 vCPUs (AMD EPYC), summing to 40 s.", "Together these used 2.7 vCPU-hours."]}}